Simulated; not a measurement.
{"material": "Si₀.₀₆₂₅Ge₀.₈₇₅Sn₀.₀₆₂₅/Si₀.₄₆₈₇₅Ge₀.₅₃₁₂₅ on Ge(001)", "family": "junctions of silicon, germanium and tin", "design": {"substrate": "Ge", "face": "001", "first": "Si0.0625Ge0.875Sn0.0625", "second": "Si0.46875Ge0.53125"}, "junction": "Si₀.₀₆₂₅Ge₀.₈₇₅Sn₀.₀₆₂₅/Si₀.₄₆₈₇₅Ge₀.₅₃₁₂₅ on Ge(001)", "substrate": "Ge", "face": "001", "method": "VASP. Each layer is strained to the substrate's lattice and relaxed in r²SCAN+rVV10. Its band edges are HSE06's, plus the shift that spin–orbit coupling gives the valence edge in r²SCAN. A superlattice of the two, relaxed in r²SCAN, lines them up. An alloy's conduction edge is the centre of its lowest unfolded valley. Its valence edge comes from the centre of its cell's three top levels, split again by the standard three-band formula, with its parents' calculated splitting under this strain and the cell's own strength of spin–orbit coupling.", "check_against_measurements": {"summary": "Against 19 measured junctions on (001), the barrier for holes missed by 0.10 eV on average, which passed narrowly. Most were measured by only one laboratory each, 17 have pure silicon as one side, and only three differ in tin, by up to 10%. The four barriers for electrons all join silicon to alloys with at most 35% germanium, so those in germanium-rich or tin alloys are unchecked, as are junctions of germanium with its tin alloys, the (110) face and the gaps.", "properties": {"barrier for holes": {"bar": "met", "least_change_taken_as_resolved": "0.2 eV"}, "barrier for electrons": {"bar": "missed, with only four measured junctions against the six needed, though those were 0.05 eV off on average", "least_change_taken_as_resolved": "0.2 eV"}}}, "limits": "The atoms are at rest and the interfaces abrupt. Each layer is taken as coherent and uniform, whether or not it could be grown so. This method's gaps are mostly too small, by up to about 0.3 eV in cubic III–V compounds, 0.5 in cubic II–VI ones and 0.9 in ZnO, so it can close a narrow gap that is really open. Against the centre of the top levels in cells of 256 atoms, in r²SCAN without spin–orbit coupling, an alloy's valence edge was mostly within 0.04 eV, but up to 0.12 too low in alloys of very unlike anions, whose highest, partly localised level lay up to 0.18 above it. The small cell also mixes the valleys, so the conduction edge can lie 0.3 eV above the cell's lowest level, and is then uncertain by about 0.1.", "definition": "A barrier is the step in energy that a carrier meets in passing from the first layer into the second, as the mean of the superlattice's two interfaces. For electrons it is the second layer's conduction edge less the first's, and for holes the first layer's valence edge less the second's.", "barriers_eV": {"HSE06": {"electrons": -0.298, "holes": 0.254}, "HSE06 with spin–orbit coupling": {"electrons": -0.298, "holes": 0.335}}, "alignment_as_calculated": "of type II, with electrons in the second layer and holes in the first, whose edges lie 0.35 eV apart", "first_layer": {"material": "Si0.0625Ge0.875Sn0.0625", "cell": "one special quasirandom structure of 32 atoms", "unstrained_a_by_Vegards_law_A": 5.692, "mean_strain_in_plane_percent": -0.74, "strain_along_growth_axis_percent": 0.58, "mean_tensile_stress_in_plane_GPa": -1.1, "mean_bond_lengths_A": {"Ge–Ge": 2.447, "Ge–Sn": 2.575, "Si–Ge": 2.412, "Si–Sn": 2.542}, "band_gap_eV": {"HSE06": 0.747, "HSE06 with spin–orbit coupling": 0.645}, "HSE06_valleys_above_conduction_edge_eV": {"L": [0.02, 0.0, 0.0, 0.01], "Γ": [0.1], "Δ": [0.16, 0.16, 0.26], "X": [0.3, 0.31, 0.39]}, "splitting_of_top_two_valence_bands_from_its_parents_under_this_strain_eV": 0.065, "small_cells_own_highest_level_above_the_valence_edge_eV": 0.012, "structure_before_relaxing": {"cell_A": [[7.99, 0.0, 0.0], [0.0, 7.99, 0.0], [0.0, 0.0, 11.464]], "symbols": ["Ge", "Ge", "Si", "Ge", "Ge", "Ge", "Sn", "Ge", "Ge", "Sn", "Ge", "Ge", "Ge", "Ge", "Ge", "Ge", "Si", "Ge", "Ge", "Ge", "Ge", "Ge", "Ge", "Ge", "Ge", "Ge", "Ge", "Ge", "Ge", "Ge", "Ge", "Ge"], "positions_A": [[0.0, 0.0, 0.716], [1.998, 0.0, 2.149], [1.998, 1.998, 3.582], [0.0, 1.998, 5.015], [0.0, 0.0, 6.448], [1.998, 0.0, 7.881], [1.998, 1.998, 9.314], [0.0, 1.998, 10.747], [0.0, 3.995, 0.716], [1.998, 3.995, 2.149], [1.998, 5.993, 3.582], [0.0, 5.993, 5.015], [0.0, 3.995, 6.448], [1.998, 3.995, 7.881], [1.998, 5.993, 9.314], [0.0, 5.993, 10.747], [3.995, 0.0, 0.716], [5.993, 0.0, 2.149], [5.993, 1.998, 3.582], [3.995, 1.998, 5.015], [3.995, 0.0, 6.448], [5.993, 0.0, 7.881], [5.993, 1.998, 9.314], [3.995, 1.998, 10.747], [3.995, 3.995, 0.716], [5.993, 3.995, 2.149], [5.993, 5.993, 3.582], [3.995, 5.993, 5.015], [3.995, 3.995, 6.448], [5.993, 3.995, 7.881], [5.993, 5.993, 9.314], [3.995, 5.993, 10.747]]}, "structure_after_relaxing": {"cell_A": [[7.99, 0.0, 0.0], [0.0, 7.99, 0.0], [0.0, 0.0, 11.45]], "symbols": ["Ge", "Ge", "Si", "Ge", "Ge", "Ge", "Sn", "Ge", "Ge", "Sn", "Ge", "Ge", "Ge", "Ge", "Ge", "Ge", "Si", "Ge", "Ge", "Ge", "Ge", "Ge", "Ge", "Ge", "Ge", "Ge", "Ge", "Ge", "Ge", "Ge", "Ge", "Ge"], "positions_A": [[-0.012, -0.011, 0.749], [2.027, 0.026, 2.156], [2.002, 1.903, 3.65], [0.012, 1.973, 5.004], [-0.029, -0.013, 6.436], [1.998, -0.082, 7.795], [2.003, 1.997, 9.31], [-0.101, 1.982, 10.788], [-0.096, 4.012, 0.667], [1.996, 3.969, 2.169], [2.002, 6.081, 3.646], [-0.03, 6.012, 5.003], [-0.011, 4.005, 6.411], [2.002, 4.081, 7.8], [2.002, 5.999, 9.299], [-0.013, 6.012, 10.712], [4.009, -0.009, 0.748], [5.965, -0.017, 2.147], [5.989, 1.991, 3.569], [3.984, 1.978, 5.009], [4.024, -0.013, 6.435], [5.992, 0.003, 7.869], [5.986, 1.976, 9.295], [4.095, 1.954, 10.814], [4.089, 4.011, 0.668], [5.991, 4.012, 2.162], [5.99, 5.998, 3.57], [4.027, 6.007, 5.009], [4.007, 4.005, 6.41], [5.988, 3.991, 7.873], [5.987, 6.013, 9.286], [4.008, 6.038, 10.737]]}}, "second_layer": {"material": "Si0.46875Ge0.53125", "cell": "one special quasirandom structure of 32 atoms", "unstrained_a_by_Vegards_law_A": 5.548, "mean_strain_in_plane_percent": 1.84, "strain_along_growth_axis_percent": -1.61, "mean_tensile_stress_in_plane_GPa": 3.1, "mean_bond_lengths_A": {"Ge–Ge": 2.459, "Si–Ge": 2.415, "Si–Si": 2.379}, "band_gap_eV": {"HSE06": 0.703, "HSE06 with spin–orbit coupling": 0.681}, "HSE06_valleys_above_conduction_edge_eV": {"Δ": [0.35, 0.35, 0.0], "X": [0.46, 0.46, 0.15], "L": [0.44, 0.45, 0.45, 0.46], "Γ": [1.3]}, "splitting_of_top_two_valence_bands_from_its_parents_under_this_strain_eV": 0.201, "small_cells_own_highest_level_above_the_valence_edge_eV": -0.004, "structure_before_relaxing": {"cell_A": [[7.99, 0.0, 0.0], [0.0, 7.99, 0.0], [0.0, 0.0, 10.908]], "symbols": ["Ge", "Ge", "Ge", "Ge", "Si", "Si", "Si", "Ge", "Ge", "Si", "Ge", "Ge", "Si", "Ge", "Ge", "Ge", "Ge", "Si", "Si", "Si", "Si", "Ge", "Si", "Si", "Ge", "Ge", "Ge", "Si", "Si", "Si", "Ge", "Si"], "positions_A": [[0.0, 0.0, 0.682], [1.998, 0.0, 2.045], [1.998, 1.998, 3.409], [0.0, 1.998, 4.772], [0.0, 0.0, 6.136], [1.998, 0.0, 7.499], [1.998, 1.998, 8.862], [0.0, 1.998, 10.226], [0.0, 3.995, 0.682], [1.998, 3.995, 2.045], [1.998, 5.993, 3.409], [0.0, 5.993, 4.772], [0.0, 3.995, 6.136], [1.998, 3.995, 7.499], [1.998, 5.993, 8.862], [0.0, 5.993, 10.226], [3.995, 0.0, 0.682], [5.993, 0.0, 2.045], [5.993, 1.998, 3.409], [3.995, 1.998, 4.772], [3.995, 0.0, 6.136], [5.993, 0.0, 7.499], [5.993, 1.998, 8.862], [3.995, 1.998, 10.226], [3.995, 3.995, 0.682], [5.993, 3.995, 2.045], [5.993, 5.993, 3.409], [3.995, 5.993, 4.772], [3.995, 3.995, 6.136], [5.993, 3.995, 7.499], [5.993, 5.993, 8.862], [3.995, 5.993, 10.226]]}, "structure_after_relaxing": {"cell_A": [[7.99, 0.0, 0.0], [0.0, 7.99, 0.0], [0.0, 0.0, 10.917]], "symbols": ["Ge", "Ge", "Ge", "Ge", "Si", "Si", "Si", "Ge", "Ge", "Si", "Ge", "Ge", "Si", "Ge", "Ge", "Ge", "Ge", "Si", "Si", "Si", "Si", "Ge", "Si", "Si", "Ge", "Ge", "Ge", "Si", "Si", "Si", "Ge", "Si"], "positions_A": [[-0.035, 0.014, 0.707], [2.014, 0.004, 2.053], [2.029, 2.028, 3.434], [-0.028, 1.997, 4.797], [0.025, 0.012, 6.174], [2.013, 0.031, 7.478], [2.028, 1.969, 8.846], [0.0, 1.998, 10.179], [0.027, 3.982, 0.706], [2.014, 3.99, 2.053], [2.029, 5.961, 3.435], [-0.001, 5.992, 4.835], [-0.032, 3.982, 6.174], [2.014, 3.964, 7.478], [2.029, 6.024, 8.848], [-0.004, 5.993, 10.233], [4.03, 0.012, 0.647], [5.975, 0.03, 2.073], [5.961, 1.968, 3.433], [4.021, 1.997, 4.795], [3.971, 0.011, 6.119], [5.978, 0.027, 7.485], [5.962, 2.026, 8.847], [3.995, 1.998, 10.18], [3.967, 3.984, 0.647], [5.975, 3.965, 2.074], [5.962, 6.024, 3.435], [3.996, 5.992, 4.828], [4.029, 3.983, 6.119], [5.978, 3.968, 7.485], [5.961, 5.962, 8.849], [3.999, 5.993, 10.229]]}}, "superlattice_before_relaxing": {"cell_A": [[7.99, 0.0, 0.0], [0.0, 7.99, 0.0], [0.0, 0.0, 33.551]], "symbols": ["Ge", "Ge", "Si", "Ge", "Ge", "Ge", "Sn", "Ge", "Ge", "Sn", "Ge", "Ge", "Ge", "Ge", "Ge", "Ge", "Si", "Ge", "Ge", "Ge", "Ge", "Ge", "Ge", "Ge", "Ge", "Ge", "Ge", "Ge", "Ge", "Ge", "Ge", "Ge", "Ge", "Ge", "Si", "Ge", "Ge", "Sn", "Ge", "Ge", "Si", "Ge", "Ge", "Ge", "Ge", "Ge", "Ge", "Ge", "Ge", "Ge", "Ge", "Ge", "Si", "Si", "Si", "Ge", "Ge", "Si", "Ge", "Ge", "Si", "Ge", "Ge", "Ge", "Ge", "Si", "Si", "Si", "Si", "Ge", "Si", "Si", "Ge", "Ge", "Ge", "Si", "Si", "Si", "Ge", "Si", "Ge", "Ge", "Ge", "Ge", "Ge", "Si", "Ge", "Ge", "Ge", "Si", "Si", "Si", "Ge", "Ge", "Ge", "Si"], "positions_A": [[7.978, 7.979, 0.749], [2.027, 0.026, 2.156], [2.002, 1.903, 3.65], [0.012, 1.973, 5.004], [7.962, 7.977, 6.436], [1.998, 7.908, 7.795], [2.003, 1.997, 9.31], [7.89, 1.982, 10.788], [7.894, 4.012, 0.667], [1.996, 3.969, 2.169], [2.002, 6.081, 3.646], [7.96, 6.012, 5.003], [7.979, 4.005, 6.411], [2.002, 4.081, 7.8], [2.002, 5.999, 9.299], [7.977, 6.012, 10.712], [4.009, 7.981, 0.748], [5.965, 7.973, 2.147], [5.989, 1.991, 3.569], [3.984, 1.978, 5.009], [4.024, 7.977, 6.435], [5.992, 0.003, 7.869], [5.986, 1.976, 9.295], [4.095, 1.954, 10.814], [4.089, 4.011, 0.668], [5.991, 4.012, 2.162], [5.99, 5.998, 3.57], [4.027, 6.007, 5.009], [4.007, 4.005, 6.41], [5.988, 3.991, 7.873], [5.987, 6.013, 9.286], [4.008, 6.038, 10.737], [7.978, 7.979, 12.199], [2.027, 0.026, 13.606], [2.002, 1.903, 15.1], [0.012, 1.973, 16.454], [7.894, 4.012, 12.116], [1.996, 3.969, 13.619], [2.002, 6.081, 15.096], [7.96, 6.012, 16.453], [4.009, 7.981, 12.198], [5.965, 7.973, 13.597], [5.989, 1.991, 15.019], [3.984, 1.978, 16.459], [4.089, 4.011, 12.117], [5.991, 4.012, 13.612], [5.99, 5.998, 15.02], [4.027, 6.007, 16.459], [7.956, 0.014, 17.881], [2.014, 0.004, 19.227], [2.029, 2.028, 20.608], [7.963, 1.997, 21.972], [0.025, 0.012, 23.348], [2.013, 0.031, 24.653], [2.028, 1.969, 26.021], [0.0, 1.998, 27.354], [0.027, 3.982, 17.881], [2.014, 3.99, 19.227], [2.029, 5.961, 20.61], [7.99, 5.992, 22.009], [7.958, 3.982, 23.349], [2.014, 3.964, 24.652], [2.029, 6.024, 26.023], [7.987, 5.993, 27.407], [4.03, 0.012, 17.822], [5.975, 0.03, 19.248], [5.961, 1.968, 20.608], [4.021, 1.997, 21.97], [3.971, 0.011, 23.294], [5.978, 0.027, 24.659], [5.962, 2.026, 26.022], [3.995, 1.998, 27.355], [3.967, 3.984, 17.822], [5.975, 3.965, 19.249], [5.962, 6.024, 20.61], [3.996, 5.992, 22.003], [4.029, 3.983, 23.294], [5.978, 3.968, 24.66], [5.961, 5.962, 26.024], [3.999, 5.993, 27.404], [7.956, 0.014, 28.798], [2.014, 0.004, 30.145], [2.029, 2.028, 31.526], [7.963, 1.997, 32.889], [0.027, 3.982, 28.798], [2.014, 3.99, 30.145], [2.029, 5.961, 31.527], [7.99, 5.992, 32.927], [4.03, 0.012, 28.739], [5.975, 0.03, 30.165], [5.961, 1.968, 31.525], [4.021, 1.997, 32.887], [3.967, 3.984, 28.739], [5.975, 3.965, 30.166], [5.962, 6.024, 31.527], [3.996, 5.992, 32.92]]}, "superlattice_after_relaxing": {"cell_A": [[7.99, 0.0, 0.0], [0.0, 7.99, 0.0], [0.0, 0.0, 33.551]], "symbols": ["Ge", "Ge", "Si", "Ge", "Ge", "Ge", "Sn", "Ge", "Ge", "Sn", "Ge", "Ge", "Ge", "Ge", "Ge", "Ge", "Si", "Ge", "Ge", "Ge", "Ge", "Ge", "Ge", "Ge", "Ge", "Ge", "Ge", "Ge", "Ge", "Ge", "Ge", "Ge", "Ge", "Ge", "Si", "Ge", "Ge", "Sn", "Ge", "Ge", "Si", "Ge", "Ge", "Ge", "Ge", "Ge", "Ge", "Ge", "Ge", "Ge", "Ge", "Ge", "Si", "Si", "Si", "Ge", "Ge", "Si", "Ge", "Ge", "Si", "Ge", "Ge", "Ge", "Ge", "Si", "Si", "Si", "Si", "Ge", "Si", "Si", "Ge", "Ge", "Ge", "Si", "Si", "Si", "Ge", "Si", "Ge", "Ge", "Ge", "Ge", "Ge", "Si", "Ge", "Ge", "Ge", "Si", "Si", "Si", "Ge", "Ge", "Ge", "Si"], "positions_A": [[8.0, 8.005, 0.773], [2.036, 0.035, 2.179], [2.008, 1.906, 3.669], [0.01, 1.975, 5.007], [7.96, 7.973, 6.43], [1.996, 7.905, 7.792], [2.003, 1.996, 9.308], [7.889, 1.982, 10.79], [7.9, 3.984, 0.684], [2.007, 3.961, 2.177], [2.008, 6.079, 3.648], [7.952, 6.011, 4.986], [7.975, 4.01, 6.408], [2.001, 4.084, 7.796], [2.002, 6.0, 9.296], [7.978, 6.01, 10.706], [3.989, 8.003, 0.734], [5.958, 8.001, 2.13], [5.982, 1.99, 3.583], [3.984, 1.979, 5.026], [4.026, 7.972, 6.437], [5.993, 0.001, 7.87], [5.987, 1.977, 9.295], [4.097, 1.955, 10.816], [4.084, 3.986, 0.644], [5.981, 3.985, 2.154], [5.983, 6.0, 3.537], [4.034, 6.007, 5.004], [4.01, 4.01, 6.414], [5.989, 3.991, 7.874], [5.988, 6.011, 9.285], [4.009, 6.036, 10.733], [7.974, 7.973, 12.192], [2.026, 0.02, 13.587], [2.001, 1.888, 15.08], [0.011, 1.966, 16.426], [7.895, 4.015, 12.115], [1.994, 3.971, 13.623], [2.0, 6.093, 15.095], [7.976, 6.019, 16.476], [4.014, 7.975, 12.193], [5.966, 7.962, 13.599], [5.991, 1.994, 14.996], [3.986, 1.973, 16.424], [4.088, 4.014, 12.12], [5.994, 4.021, 13.61], [5.991, 5.994, 15.045], [4.01, 6.011, 16.474], [7.943, 0.011, 17.9], [2.005, 0.0, 19.245], [2.022, 2.032, 20.614], [7.965, 2.001, 21.987], [0.025, 0.012, 23.354], [2.013, 0.032, 24.654], [2.028, 1.973, 26.016], [0.003, 2.005, 27.354], [0.029, 3.981, 17.843], [2.002, 3.991, 19.224], [2.023, 5.956, 20.621], [7.99, 5.988, 22.024], [7.959, 3.982, 23.36], [2.014, 3.965, 24.654], [2.028, 6.022, 26.02], [7.989, 5.989, 27.408], [4.043, 0.011, 17.883], [5.985, 0.032, 19.287], [5.969, 1.977, 20.624], [4.019, 2.001, 21.973], [3.971, 0.011, 23.294], [5.977, 0.027, 24.663], [5.963, 2.029, 26.022], [3.992, 2.003, 27.347], [3.966, 3.981, 17.84], [5.987, 3.961, 19.242], [5.968, 6.014, 20.622], [3.996, 5.988, 22.006], [4.029, 3.984, 23.299], [5.978, 3.968, 24.662], [5.962, 5.96, 26.025], [3.996, 5.99, 27.397], [7.961, 0.017, 28.786], [2.018, 0.008, 30.135], [2.038, 2.018, 31.537], [7.947, 1.977, 32.857], [0.029, 3.983, 28.814], [2.023, 3.99, 30.161], [2.038, 5.976, 31.532], [7.978, 6.016, 32.891], [4.024, 0.014, 28.718], [5.97, 0.032, 30.128], [5.951, 1.945, 31.505], [4.035, 1.954, 32.896], [3.964, 3.985, 28.738], [5.965, 3.967, 30.174], [5.951, 6.052, 31.508], [4.007, 6.038, 32.927]]}, "run_times": ["r²SCAN+rVV10 relaxation of a strained layer in VASP, 2 runs (32 atoms): 1,231 to 1,607 s each on 16 vCPUs (AMD EPYC, Intel Xeon).", "r²SCAN and HSE06 levels of a strained layer in VASP, 2 runs (32 atoms): 1,448 to 2,791 s each on 16 vCPUs (AMD EPYC, Intel Xeon).", "r²SCAN levels of a strained layer, without and with spin–orbit coupling, in VASP, 2 runs (32 atoms): 549 to 1,222 s each on 16 vCPUs (AMD EPYC, Intel Xeon).", "r²SCAN relaxation of the superlattice in VASP (96 atoms): 1,557 s on 60 vCPUs (AMD EPYC)."]}